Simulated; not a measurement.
{"material": "amorphous Si₅₄Al₂₅B₁₄Ti₇ oxide", "family": "silicate glasses and oxynitrides", "design": {"base": "Si", "second": "B", "second_percent": 14, "third": "Al", "third_percent": 25, "fourth": "Ti", "fourth_percent": 7, "nitrogen": 0}, "nominal_atomic_percent": {"Al": 8.91, "B": 4.99, "O": 64.35, "Si": 19.25, "Ti": 2.5}, "method": "One cell of this glass, which learned potentials quenched from the melt and DFT then relaxed. One cell's values scatter about the glass's. Springs kept the hot anions from pairing. So fast a quench leaves more disorder than a real glass has, and the composition may really crystallise or unmix. VASP then calculated the cells in r²SCAN+rVV10 at one k-point, without spin. A cell counts as relaxed if no force is over 0.15 eV/Å. A learned potential proposes how the ions follow a strain or a field, and directions in which it slides are pinned. That can leave one cell's modulus a fifth too high. The moduli are Voigt's averages, an upper bound. Neighbours are counted within 1.32 times the cation's usual distance to its three nearest anions, and their means are over the cations. The mean bond length averages each kind of bond's median. The formation energy is from the elements' crystals and molecules, whose runs had their own cutoff and k-meshes, with no correction. The electrons' responses are plain r²SCAN's. The spectrum is of independent electrons on a finer mesh, with the empty bands raised by HSE06's shift. Tauc's line is fitted where α is 30,000 to 100,000 per cm, and no gap is given where it ends well below the cells' lowest transitions. The index is at 633 nm, from ε∞ in a finite field, with that spectrum's dispersion.", "check_against_measurements": {"summary": "Against measurements on dense films and bulk glasses of oxides and oxynitrides, this method's mean error, and its root-mean-square error in a change, were: density 1% low and 5% (45 cases); Young's modulus 18% low and 21% (29 cases); index 1% high and 3% (34 cases); dielectric constant κ 3% low and 37% (76 cases); Tauc gap 13% low and 23% (31 cases, and 1 with no value). Over amorphous materials of all sorts, they were 1% high and 2% for 50 bond lengths, and 1% high and 13% for 53 coordination numbers. No formation energy or thermal conductivity was compared.", "properties": {"density": {"bar": "met", "least_change_taken_as_resolved": "12%"}, "Young's modulus": {"bar": "missed, with an error in a change of 21% (23% among films), against a bar of 11% and 64% for predicting no change", "least_change_taken_as_resolved": "26%"}, "refractive index": {"bar": "missed, with an error in a change of 4.1% among films, against a bar of 3.5% and 19% for predicting no change", "least_change_taken_as_resolved": "7%"}, "dielectric constant κ": {"bar": "missed, with an error in a change of 37% (45% among films), against a bar of 15% and 90% for predicting no change", "least_change_taken_as_resolved": "57%"}, "Tauc gap": {"bar": "missed, with an error in a change of 23%, against a bar of 9% and 39% for predicting no change", "least_change_taken_as_resolved": "26%"}, "mean bond length": {"bar": "missed, with an error in a change of 2.7% among films, against a bar of 2% and 22% for predicting no change", "least_change_taken_as_resolved": "4%"}, "mean coordination number": {"bar": "missed, with an error in a change of 13% (15% among films), against a bar of 10% and 69% for predicting no change", "least_change_taken_as_resolved": "17%"}}}, "atoms_in_the_cell": {"Al": 9, "B": 5, "O": 63, "Si": 19, "Ti": 2}, "density_g_per_cm3": 2.302, "youngs_modulus_gpa": 69.492, "mean_coordination": 3.943, "mean_bond_length_angstrom": 1.643, "formation_energy_ev_per_atom": -2.927, "static_dielectric_constant": 4.742, "refractive_index": 1.52, "bulk_modulus_gpa": 44.132, "shear_modulus_gpa": 28.076, "electronic_dielectric_constant": 2.278, "hse06_gap_between_levels_at_gamma_ev": 5.221, "failures": [], "structure_from_the_learned_potential": {"cubic_cell_side_angstrom": 11.165, "positions_angstrom": {"Al": [[8.591, 4.238, 10.602], [0.047, 1.624, 6.464], [9.949, 5.848, 8.085], [7.179, 4.266, 8.374], [4.788, 4.825, 4.517], [7.944, 9.529, 5.409], [7.62, 2.39, 2.034], [5.532, 1.06, 8.33], [10.671, 0.113, 2.144]], "B": [[9.283, 4.679, 1.619], [6.477, 0.756, 4.813], [3.584, 4.853, 0.524], [10.285, 10.148, 6.799], [3.572, 7.258, 1.544]], "O": [[3.037, 1.263, 4.797], [8.222, 5.51, 2.041], [8.017, 9.514, 0.798], [7.171, 7.922, 5.701], [10.079, 2.501, 7.411], [2.436, 10.493, 6.453], [8.857, 9.876, 6.99], [1.191, 2.963, 3.214], [4.445, 8.444, 4.49], [5.15, 1.905, 10.001], [7.014, 8.74, 8.546], [10.449, 2.948, 5.003], [11.078, 7.479, 3.016], [10.902, 6.453, 9.376], [5.51, 1.294, 3.974], [8.852, 6.88, 7.15], [2.415, 7.751, 2.1], [7.645, 0.65, 2.115], [1.754, 5.501, 3.111], [4.365, 1.186, 7.024], [0.088, 9.243, 7.124], [10.338, 10.783, 0.521], [10.543, 0.086, 6.1], [1.211, 11.163, 2.425], [5.765, 10.757, 0.571], [3.786, 5.991, 5.239], [6.094, 2.778, 1.2], [9.679, 5.379, 0.257], [10.546, 5.012, 6.683], [2.305, 7.917, 6.18], [2.853, 10.977, 0.326], [4.725, 7.852, 1.875], [10.03, 8.122, 0.035], [5.541, 3.698, 5.549], [3.475, 1.452, 2.228], [8.758, 3.379, 0.953], [8.103, 3.919, 6.42], [10.1, 1.688, 2.698], [8.857, 4.663, 8.915], [3.677, 10.153, 2.748], [6.377, 5.739, 7.974], [10.29, 4.375, 2.57], [2.731, 4.014, 1.207], [7.107, 0.243, 8.303], [7.706, 3.425, 3.479], [9.084, 10.003, 9.568], [6.424, 2.753, 7.786], [9.378, 8.336, 4.876], [4.455, 4.3, 10.812], [3.587, 6.195, 0.688], [1.679, 1.762, 6.894], [6.31, 9.553, 2.799], [0.783, 9.285, 4.661], [4.745, 7.788, 6.983], [9.923, 10.008, 3.129], [7.273, 1.599, 5.534], [4.628, 10.777, 9.104], [6.013, 5.527, 3.534], [3.708, 3.579, 3.623], [6.902, 3.906, 10.14], [8.453, 5.785, 4.603], [6.729, 10.618, 5.008], [0.724, 6.388, 0.751]], "Si": [[7.527, 5.037, 3.418], [4.017, 1.835, 3.69], [10.667, 8.81, 3.833], [2.292, 4.023, 2.754], [4.787, 9.025, 3.017], [1.448, 9.275, 6.137], [10.642, 6.666, 10.935], [8.572, 7.018, 5.579], [2.706, 0.002, 1.932], [9.401, 9.632, 11.135], [3.803, 7.523, 5.673], [7.926, 10.077, 8.473], [2.936, 0.889, 6.381], [9.749, 3.672, 6.37], [6.974, 10.449, 1.599], [5.617, 3.186, 10.915], [6.765, 2.958, 6.185], [1.149, 6.758, 2.261], [10.729, 3.001, 3.322]], "Ti": [[6.401, 7.427, 7.476], [4.456, 0.18, 10.696]]}}, "structure_relaxed_by_dft": {"cubic_cell_side_angstrom": 11.174, "positions_angstrom": {"Al": [[8.6, 4.236, 10.609], [0.047, 1.627, 6.444], [9.948, 5.855, 8.095], [7.192, 4.258, 8.376], [4.79, 4.823, 4.531], [7.951, 9.531, 5.423], [7.602, 2.401, 2.035], [5.544, 1.064, 8.338], [10.685, 0.112, 2.158]], "B": [[9.281, 4.683, 1.624], [6.495, 0.753, 4.796], [3.596, 4.853, 0.531], [10.296, 10.159, 6.803], [3.566, 7.273, 1.544]], "O": [[3.07, 1.266, 4.789], [8.228, 5.523, 2.053], [8.012, 9.541, 0.788], [7.168, 7.931, 5.713], [10.105, 2.502, 7.418], [2.447, 10.501, 6.427], [8.863, 9.88, 6.999], [1.2, 2.974, 3.228], [4.453, 8.454, 4.499], [5.158, 1.909, 10.001], [7.041, 8.738, 8.553], [10.465, 2.952, 5.009], [11.082, 7.466, 3.03], [10.876, 6.48, 9.389], [5.534, 1.297, 3.949], [8.853, 6.883, 7.154], [2.398, 7.776, 2.083], [7.652, 0.663, 2.116], [1.773, 5.51, 3.105], [4.376, 1.176, 7.03], [0.095, 9.258, 7.13], [10.345, 10.799, 0.533], [10.54, 0.091, 6.101], [1.216, 0.005, 2.439], [5.76, 10.804, 0.574], [3.797, 5.999, 5.246], [6.079, 2.788, 1.206], [9.669, 5.385, 0.255], [10.552, 5.021, 6.693], [2.315, 7.926, 6.189], [2.848, 10.955, 0.334], [4.721, 7.866, 1.884], [10.029, 8.135, 0.069], [5.556, 3.7, 5.554], [3.485, 1.449, 2.218], [8.744, 3.383, 0.958], [8.116, 3.913, 6.432], [10.128, 1.684, 2.709], [8.865, 4.661, 8.924], [3.676, 10.163, 2.768], [6.392, 5.729, 7.964], [10.3, 4.374, 2.567], [2.753, 4.002, 1.215], [7.115, 0.239, 8.322], [7.7, 3.432, 3.478], [9.104, 10.015, 9.58], [6.436, 2.742, 7.788], [9.379, 8.342, 4.883], [4.47, 4.309, 10.818], [3.585, 6.191, 0.712], [1.683, 1.758, 6.872], [6.311, 9.57, 2.792], [0.772, 9.278, 4.669], [4.758, 7.804, 6.992], [9.933, 10.007, 3.128], [7.285, 1.598, 5.526], [4.621, 10.791, 9.111], [5.999, 5.527, 3.53], [3.725, 3.579, 3.623], [6.919, 3.886, 10.142], [8.43, 5.788, 4.614], [6.748, 10.622, 4.995], [0.709, 6.381, 0.757]], "Si": [[7.516, 5.046, 3.42], [4.04, 1.839, 3.676], [10.668, 8.804, 3.836], [2.306, 4.024, 2.761], [4.791, 9.037, 3.027], [1.453, 9.28, 6.139], [10.633, 6.678, 10.955], [8.567, 7.024, 5.584], [2.71, 11.169, 1.94], [9.408, 9.646, 11.152], [3.814, 7.532, 5.683], [7.944, 10.082, 8.483], [2.949, 0.889, 6.372], [9.765, 3.674, 6.382], [6.971, 10.474, 1.597], [5.623, 3.19, 10.918], [6.778, 2.951, 6.186], [1.148, 6.763, 2.26], [10.744, 3.005, 3.328]], "Ti": [[6.406, 7.427, 7.491], [4.436, 0.192, 10.702]]}}, "run_times": ["melt and quench on the learned potential PET-MAD-S 1.6 (with VASP's single points, to correct its pressure), 6 runs (98 to 101 atoms): 2,968 to 5,062 s each on 4 vCPUs (AMD EPYC, Intel Xeon).", "r²SCAN+rVV10 relaxation in VASP, 6 runs (98 to 101 atoms): 241 to 866 s each on 16 vCPUs (AMD EPYC, Intel Xeon).", "r²SCAN response to a field in VASP, 4 runs (98 to 101 atoms): 1,063 to 2,038 s each on 16 vCPUs (AMD EPYC, Intel Xeon).", "r²SCAN response to a field in VASP (again, by damped steps, as the Born charges had missed their sum rule), 4 runs (98 to 101 atoms): 1,653 to 2,384 s each on 16 vCPUs (AMD EPYC).", "r²SCAN+rVV10 force constants in VASP, 4 runs (98 to 101 atoms): 467 to 799 s each on 16 vCPUs (AMD EPYC).", "r²SCAN+rVV10 elastic constants in VASP, 6 runs (98 to 101 atoms): 798 to 1,429 s each on 16 vCPUs (AMD EPYC, Intel Xeon).", "HSE06 levels in VASP, 4 runs (98 to 101 atoms): 123 to 182 s each on 16 vCPUs (AMD EPYC, Intel Xeon).", "r²SCAN optical spectrum in VASP, 4 runs (98 to 101 atoms): 456 to 859 s each on 16 vCPUs (AMD EPYC)."]}